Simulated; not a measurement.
{"formula": "Sn4SeS3", "space_group": "Pm", "property": "band gap under pressure", "method": {"name": "r²SCAN+rVV10, from cells of slightly less and more volume with the shape and atoms relaxed, at 0 K", "program": "dft", "known_error": "In our tests of r²SCAN on nine mostly stiff crystals without moments, the gap's dE/d ln V was on average 1.0 eV from the measured one and its dE/dP 7 meV per GPa, though a soft crystal's error per GPa can be many times that."}, "notes": ["Its molecules, chains or layers are only weakly bound to one another, so the modulus, and any slope per GPa, is rough.", "The slopes leave out spin–orbit coupling, which can change them."], "caution": "The crystal's structure or ground state is in some doubt; see the notes after the results.", "values": {"gap_slope_with_pressure_meV_per_GPa": -94.9, "gap_slope_with_log_volume_eV": 2.87, "least_direct_gap_slope_with_log_volume_eV": 4.45, "hydrostatic_bulk_modulus_GPa": 30.2}, "structure": {"cell": {"a": 4.498, "b": 3.996, "c": 11.243, "beta": 90.02}, "sites": [["Sn", "1a", 0, 0, 0], ["Sn", "1a", 0.2268, 0, 0.5114], ["Sn", "1b", 0.4645, 0.5, 0.2675], ["Sn", "1b", 0.7296, 0.5, 0.7713], ["Se", "1a", 0.8785, 0, 0.2418], ["S", "1a", 0.3499, 0, 0.7413], ["S", "1b", 0.3758, 0.5, 0.0357], ["S", "1b", 0.8476, 0.5, 0.543]], "relaxed_in": "r²SCAN+rVV10", "starting_structure": "a calculated one from the Open Quantum Materials Database"}, "ground_state": {"method": "r²SCAN+rVV10", "program": "dft", "energy_above_hull_meV_per_atom": 4, "band_gap_eV": 0.86, "band_gap_with_spin_orbit_eV": 0.83, "magnetic_order": "none"}, "notes_on_the_results": {"notes": ["With 2% less and more volume (steps of 0.02 in ln V), and the shape and atoms relaxed, the pressure changes by +0.65 and −0.56 GPa, which is a bulk modulus of 30.2 GPa. Each 1% of volume changes a by 0.61%, b by 0.06% and c by 0.33%, and the angles too.", "The r²SCAN+rVV10 gap changes by −54 meV when squeezed and by +61 meV when stretched, so dE/d ln V is 2.87 eV and dE/dP is −94.9 meV per GPa.", "The least direct gap changes by −88 meV when squeezed and by +90 meV when stretched, so its dE/d ln V is 4.45 eV and its dE/dP is −147.4 meV per GPa.", "The remaining notes are on the crystal's structure and ground state.", "At its size, the gap in r²SCAN+rVV10 is typically 20 to 40% too narrow, by our tests, and can be under half the real one."]}, "run_times": {"this_property": ["r²SCAN+rVV10 relaxation in a fixed cell, 9 runs (8 atoms, 196 k-points): from 13 s (1 step) to 36 s (6 steps) on 16 vCPUs (AMD EPYC), summing to 3.8 min.", "r²SCAN+rVV10 single point with band energies, 2 runs (8 atoms, bands at 61 k-points): 10 s (100 k-points) and 11 s (120 k-points) on 16 vCPUs (AMD EPYC).", "r²SCAN+rVV10 single point with band energies (8 atoms, 50 k-points, bands at 61 k-points): 20 s on 4 vCPUs (AMD EPYC).", "Together these used 67 vCPU-minutes."]}}